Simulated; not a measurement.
{"formula": "KCuF3", "space_group": "I4/mcm", "property": "Bader charges", "method": {"name": "r²SCAN+U (U = 3 eV on Cu), with Bader's analysis of the density", "program": "our DFT code", "known_error": "In our tests on over 100 crystals, our DFT code's and VASP's mean charges of an element differed by 0.01 e in the median, and by about 0.3 e at most, in perchlorates, where our DFT code's match a calculation with all the electrons."}, "notes": ["A Bader charge is not an oxidation state: in a salt it's usually smaller, and in an alloy it also counts how the atoms share the space.", "Our own script averages the atoms' charges, and gives any maximum of the density on a bond between two like atoms of a non-metal or metalloid to those atoms.", "The remaining notes are on the crystal's structure and ground state.", "In our tests on five chlorides and bromides, the gap in r²SCAN with a U was up to 1.5 eV too narrow. We have tested no fluoride, whose gap may be several eV too narrow.", "r²SCAN+U can choose the wrong magnetic order, or give one to a crystal that really has none."], "structure": {"cell": {"a": 5.825, "c": 7.854}, "sites": [["K", "4a", 0, 0, 0.25], ["Cu", "4d", 0, 0.5, 0], ["F", "4b", 0, 0.5, 0.25], ["F", "8h", 0.2287, 0.7287, 0]], "relaxed_in": "r²SCAN+U (U = 3 eV on Cu)", "starting_structure": "a measured one from the Crystallography Open Database"}, "values": {"mean_charges_e": {"K": 0.9, "Cu": 1.43, "F": -0.78}, "mean_basin_volumes_Å3": {"K": 17.8, "Cu": 8.7, "F": 13.4}}, "ground_state": {"method": "r²SCAN+U", "program": "our DFT code", "energy_above_hull_meV_per_atom": 0, "magnetic_order": "antiferromagnetic"}, "run_times": {"this_property": ["Our DFT code, r²SCAN+U single point with Bader charges (20 atoms, 150 k-points, spin-polarised): 23 s on 16 vCPUs (AMD EPYC)."]}}